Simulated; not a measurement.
{"formula": "WTe2", "space_group": "Pmn2_1", "property": "the optical frequencies, with the atoms that move in each", "method": {"name": "lattice dynamics at Γ, starting from the crystal as relaxed in r²SCAN", "program": "our DFT code", "run_in": "r²SCAN", "as_run": ["Our DFT code calculated the vibrations at Γ by perturbation theory in r²SCAN, for the relaxed crystal."], "in_general": "The harmonic frequencies at the zone centre of the primitive cell are calculated in the ground state's own method and magnetic order, for a metal or an insulator. They leave out the longitudinal shift, anharmonicity and the rest of the zone, so they can't show that a crystal is stable. Against 15 or more crystals' measurements, r²SCAN's and HSE06's highest frequency was typically 2 or 3% off, more if soft. Our DFT code gives the force constants, or VASP the forces on displaced atoms, from which our own scripts take them. The scripts impose the crystal's symmetry and the acoustic sum rule, and find the modes."}, "notes": ["Our DFT code calculated the vibrations at Γ by perturbation theory in r²SCAN, for the relaxed crystal."], "caution": "Some of these results are doubtful; see the notes after them.", "structure": {"cell": {"a": 3.512, "b": 6.304, "c": 15.097}, "sites": [["W", "2a", 0, 0.0703, 0], ["W", "2a", 0, 0.574, 0.4863], ["Te", "2a", 0, 0.1781, 0.3964], ["Te", "2a", 0, 0.3288, 0.8557], ["Te", "2a", 0, 0.6744, 0.0899], ["Te", "2a", 0, 0.8325, 0.6305]], "relaxed_in": "r²SCAN", "starting_structure": "a calculated one from the Materials Project"}, "values": {"lowest_optical_vibration_at_Γ_in_cm⁻¹": 3, "highest_vibration_at_Γ_without_the_longitudinal_shift_in_cm⁻¹": 240}, "notes_on_the_results": {"notes": ["Optical vibrations at Γ in cm⁻¹, each with the element that has the largest share of its kinetic energy: 3 (58% Te), 14 (58% Te), 18 (57% Te), 84 (84% Te), 87 (85% Te), 88 (61% Te), 89 (61% Te), 110 (100% Te), 110 (99% Te), 114 (92% Te), 115 (92% Te), 118 (84% Te), 119 (83% Te), 127 (94% Te), 129 (94% Te), 133 (92% Te), 134 (82% Te), 134 (92% Te), 136 (81% Te), 155 (50% Te), 156 (50% Te), 159 (85% Te), 160 (60% W), 160 (61% W), 161 (84% Te), 171 (60% Te), 172 (61% Te), 212 (78% W), 213 (69% W), 215 (75% W), 216 (67% W), 239 (51% W), 240 (51% W).", "The lowest frequency is too near zero to tell whether the crystal would distort, since for such a vibration a real one under 20 cm⁻¹ can't be told from an imaginary one.", "Each element's frequency in cm⁻¹, if one of its atoms moved in every primitive cell, all in step, with the other atoms held, as a root mean square over sites and directions: W 159 and Te 132. That leaves out the forces between an atom and its own copies, the nearest 3.5 Å away, so an atom that moved alone could be far faster. The root mean square of all the frequencies at Γ, with the three acoustic ones as zero, is 142 cm⁻¹."], "on_the_method": {"caveats": ["The lowest frequency is too near zero to tell whether the crystal would distort, since for such a vibration a real one under 20 cm⁻¹ can't be told from an imaginary one."]}}, "run_times": {"this_calculation": ["Our DFT code, r²SCAN DFPT Γ-point phonons with their ground state (12 atoms, 294 k-points): 66 min on 16 vCPUs (AMD EPYC)."]}}